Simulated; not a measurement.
{"formula": "CuSe2Br", "space_group": "P2_1/c", "property": "Bader charges", "method": {"name": "r²SCAN+rVV10, with Bader's analysis of the density", "program": "our DFT code", "known_error": "In our tests on over 100 crystals, our DFT code's and VASP's mean charges of an element differed by 0.01 e in the median, and by about 0.3 e at most, in perchlorates, where our DFT code's match a calculation with all the electrons."}, "notes": ["A Bader charge is not an oxidation state: in a salt it's usually smaller, and in an alloy it also counts how the atoms share the space.", "Our own script averages the atoms' charges, and gives any maximum of the density on a bond between two like atoms of a non-metal or metalloid to those atoms.", "The remaining notes are on the crystal's structure and ground state.", "r²SCAN+rVV10 puts Cu's and Ag's filled d levels too high, so such a compound's gap is typically 0.6 to 1.1 eV too narrow, and can close."], "values": {"mean_charges_e": {"Cu": 0.51, "Se": 0.01, "Br": -0.54}, "mean_basin_volumes_Å3": {"Cu": 14.6, "Se": 26.6, "Br": 32.3}}, "structure": {"cell": {"a": 7.853, "b": 4.807, "c": 11.84, "beta": 116.46}, "sites": [["Cu", "4e", 0.1847, 0.1648, 0.2478], ["Se", "4e", 0.3002, -0.0008, 0.6543], ["Se", "4e", 0.4233, 0.6733, 0.8414], ["Br", "4e", 0.0999, 0.0855, 0.8928]], "relaxed_in": "r²SCAN+rVV10", "starting_structure": "a calculated one from the Materials Project"}, "ground_state": {"method": "r²SCAN+rVV10", "program": "our DFT code", "energy_above_hull_meV_per_atom": 0, "magnetic_order": "none"}, "run_times": {"this_property": ["Our DFT code, r²SCAN+rVV10 single point with Bader charges (16 atoms, 96 k-points): 20 s on 16 vCPUs (AMD EPYC)."]}}